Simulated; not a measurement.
{"formula": "NiRuRh", "space_group": "C2/m", "property": "relaxed structure and formation energy", "method": {"name": "r²SCAN", "program": "dft", "known_error": "On alloys and other crystals with few anions or none in our tests, it missed measured formation enthalpies by 0.05 eV per atom and volumes by 1.5% on average. Its competing phases and elements may have used any of our builds. Put on one zero, their energies agreed within 0.13 meV per atom in nine of ten, but about one magnetic run in fifty ended in another state."}, "notes": ["A learned potential took the relaxation's first steps, and DFT finished it. No distortion of lower symmetry was looked for, except any that an order of spins or orbitals brings, so the crystal may be unstable against one.", "The hull is built from a list of measured and predicted phases of these elements, in the same method. Most of those were relaxed by a learned potential and then loosely by DFT, which in a few left the potential's cell as it was.", "In our tests the cohesive energies of 22 transition metals missed by 0.4 eV per atom on average, and a compound carries its elements' errors in proportion.", "The states at the Fermi level are averaged over about 0.1 eV.", "The formation energy is relative to ferromagnetic fcc Ni, hcp Ru and fcc Rh.", "Our list of phases has no other structure of this formula, so none was compared."], "values": {"formation_energy_eV_per_atom": 0.059, "energy_above_hull_meV_per_atom": 64, "cohesive_energy_eV_per_atom": 5.4, "band_gap_eV": 0.0, "states_at_fermi_level_per_eV_per_atom": 1.1, "unenhanced_sommerfeld_coefficient_mJ_per_K2_per_mol_of_atoms": 2.58, "density_g_per_cm3": 11.52, "volume_Å3_per_atom": 12.62, "magnetic_order": "none", "dimensions_of_bonding": 3, "is_polar": false, "nearest_neighbours_Å": {"Ru–Ru": 2.56, "Ni–Ru": 2.58, "Rh–Rh": 2.6}, "neighbours": {"Ni": "5 Ru (2 at 2.58, 2 at 2.59 and 1 at 2.60 Å), 5 Rh (2 at 2.60, 1 at 2.61 and 2 at 2.63 Å) and 2 Ni at 2.63 and 2.71 Å [cuboctahedron]", "Ru": "3 Ru (1 at 2.56 and 2 at 2.60 Å), 5 Ni (2 at 2.58, 2 at 2.59 and 1 at 2.60 Å) and 4 Rh (2 at 2.62, 1 at 2.65 and 1 at 2.70 Å) [cuboctahedron]", "Rh": "3 Rh (1 at 2.60 and 2 at 2.61 Å), 5 Ni (2 at 2.60, 1 at 2.61 and 2 at 2.63 Å) and 4 Ru (2 at 2.62, 1 at 2.65 and 1 at 2.70 Å) [cuboctahedron]"}, "lowest_mixture_of_other_formulas": [{"formula": "Ni4Rh", "space_group": "I4/m", "share_of_atoms": 0.417, "formation_energy_eV_per_atom": -0.002, "structure_is_from": "Alexandria"}, {"formula": "RuRh", "space_group": "P-3m1", "share_of_atoms": 0.333, "formation_energy_eV_per_atom": -0.008, "structure_is_from": "Alexandria"}, {"formula": "Ru2Rh", "space_group": "Cmcm", "share_of_atoms": 0.25, "formation_energy_eV_per_atom": -0.008, "structure_is_from": "Alexandria"}], "energy_above_that_mixture_meV_per_atom": 64}, "structure": {"cell": {"a": 8.224, "b": 3.637, "c": 5.343, "beta": 108.64}, "sites": [["Ni", "4i", 0.0015, 0, 0.2545], ["Ru", "4i", 0.3355, 0, 0.4203], ["Rh", "4i", 0.3334, 0, 0.9146]], "relaxed_in": "r²SCAN", "before_relaxation": {"source": "a calculated one from the Alexandria database", "space_group": "C2/m", "cell": {"a": 8.324, "b": 3.685, "c": 5.404, "beta": 108.66}, "sites": [["Ni", "4i", 0.0014, 0, 0.2552], ["Ru", "4i", 0.3349, 0, 0.4201], ["Rh", "4i", 0.333, 0, 0.9144]]}}, "notes_on_the_results": {"notes": ["No lower state came from starting with parallel or opposed spins. The first, coarse run had moments, which died in the relaxation."]}, "run_times": {"relaxation_and_ground_state": ["The learned potential PET-OMat, first guess at the structure, which DFT may not use (6 atoms): 9 s on 4 vCPUs (AMD EPYC).", "r²SCAN single point, 13 runs (6 atoms): from 25 s (120 k-points, spin-polarised) to 82 s (576 k-points, spin-polarised, light settings) on 4 vCPUs (Intel Xeon), summing to 13 min.", "r²SCAN single point, 4 runs (12 atoms, 288 k-points, spin-polarised, light settings): 23 to 50 s each on 16 vCPUs (Intel Xeon), summing to 2.5 min.", "r²SCAN relaxation, 3 runs (6 atoms): from 24 s (1,280 k-points, 4 steps) to 31 s (480 k-points, spin-polarised, 5 steps) on 16 vCPUs (Intel Xeon), summing to 86 s.", "r²SCAN single point with band energies (6 atoms, 576 k-points, bands at 761 k-points): 9 s on 16 vCPUs (AMD EPYC).", "Together these used 2.0 vCPU-hours."]}}